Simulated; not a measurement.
{"formula": "Zr6MnS2", "space_group": "P-62m", "property": "electric field gradients and quadrupole couplings", "method": {"name": "r²SCAN", "program": "dft", "known_error": "In our tests on 74 crystals, none a known magnet or with a U, 83 quadrupole couplings lay typically 10% from the measured ones, but small ones can be far off, and in four salts with nearly degenerate d orbitals Fe's Mössbauer splittings were mostly 1.6 to 3 times too large."}, "notes": ["The gradients are for atoms at rest. Vzz is the tensor's principal value of largest size. A coupling is the size of eQVzz/h, for the isotope's tabulated quadrupole moment Q (Stone, IAEA, INDC(NDS)-0833, 2021). A site's number counts its element's sites in the structure's order.", "The gradients are those of the magnetic state, whose order, uneven filling of the orbitals or slight distortion can give a site a gradient or an asymmetry that the structure's symmetry forbids. Where it makes a site's atoms differ, the largest is given. An NQR line leaves out the hyperfine field of that order, which would split it.", "The remaining notes are on the crystal's structure and ground state.", "r²SCAN can give a metal moments that are too large, or that the real one lacks, and can choose the wrong order."], "caution": "Some of these results are doubtful; see the notes after them.", "structure": {"cell": {"a": 7.317, "c": 3.625}, "sites": [["Zr", "3f", 0.4208, 0, 0], ["Zr", "3g", 0.7475, 0, 0.5], ["Mn", "1a", 0, 0, 0], ["S", "2d", "1/3", "2/3", 0.5]], "relaxed_in": "r²SCAN", "starting_structure": "a calculated one from the Alexandria database"}, "values": {"sites": {"Zr1": {"Vzz_1e21_V_per_m2": -11.7, "asymmetry": 0.24, "isotope": "91Zr", "quadrupole_coupling_size_MHz": 49.9, "highest_NQR_line_MHz": 14.8}, "Zr2": {"Vzz_1e21_V_per_m2": -5.72, "asymmetry": 0.26, "isotope": "91Zr", "quadrupole_coupling_size_MHz": 24.3, "highest_NQR_line_MHz": 7.2}, "Mn": {"Vzz_1e21_V_per_m2": 0.67, "asymmetry": 0.78, "Vzz_axis": "along c", "isotope": "55Mn", "quadrupole_coupling_size_MHz": 5.31, "highest_NQR_line_MHz": 1.46}, "S": {"Vzz_1e21_V_per_m2": -1.53, "asymmetry": 0.09, "isotope": "33S", "quadrupole_coupling_size_MHz": 2.57, "highest_NQR_line_MHz": 1.29}}}, "ground_state": {"method": "r²SCAN", "program": "dft", "energy_above_hull_meV_per_atom": 117, "magnetic_order": "antiferromagnetic"}, "notes_on_the_results": {"notes": ["By Löwdin's projections, Mn's d orbitals hold 5.81 electrons, and dxy + dx²−y² − (dxz + dyz)/2 − dz² is −0.10, with z along the axis of Vzz. These counts move charge from anions to cations, so they compare only between sites with like neighbours, and to about 0.03 electron. A positive imbalance makes Vzz more positive, but uneven p orbitals, which aren't counted, often outweigh it.", "At Zr1, Zr2 and S, a coarser mesh of k-points may change the gradient by up to a quarter, or by 0.04 × 10²¹ V/m² where it is small."]}, "run_times": {"this_property": ["r²SCAN single point with electric field gradients, 2 runs (18 atoms, spin-polarised): 82 s (560 k-points) and 85 s (270 k-points) on 16 vCPUs.", "r²SCAN single point (18 atoms, 336 k-points, spin-polarised): 77 s on 16 vCPUs (AMD EPYC).", "Together these used 65 vCPU-minutes."]}}